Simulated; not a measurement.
{"formula": "ZnSiSb2", "space_group": "I-42d", "property": "point defect", "of": {"defect": "Si vacancy"}, "method": {"name": "r²SCAN+rVV10 supercell at one k-point, searched from several starting structures in PBEsol, corrected for its size, and set against HSE06's band edges", "program": "VASP 6.6.1, with our DFT code for the band edges and the permittivity, and pydefect 0.10.1 for the correction"}, "notes": ["Charges from +2 to −4 were calculated, in a supercell of 48 atoms whose images lie 11.2 Å apart. There, at one mean-value k-point, away from Γ, VASP relaxed 40 defect structures with PBEsol, and then, with r²SCAN+rVV10, the best at each charge that the defect held. A relaxation stops, often at its first step in the second functional, once it is predicted to gain under 4 meV more in the first or 8 meV in the second, and that gain is counted. One that runs out of steps may have up to 50 meV left. The size correction (after Kumagai and Oba) uses a static permittivity of 14.8 to 15.1 by axis.", "At a charge of −2 or above, the vacancy's holes can bond the anions around it in many ways. So further starting structures brought those anions together, or moved one towards the empty site. The most promising new structures, if any, were also relaxed in r²SCAN+rVV10, and count where it finds them clearly lower. A still lower one isn't ruled out.", "The remaining notes are on the crystal's structure and ground state.", "Without spin–orbit coupling, a narrow gap in r²SCAN+rVV10 of a compound of Sb, Te, Hg or Tl can be too wide as well as too narrow.", "With spin–orbit coupling a gap in r²SCAN+rVV10 is usually too narrow, so it needn't be nearer the real one than the gap without."], "caution": "Some of these results are doubtful; see the notes after them.", "values": {"host_band_gap_eV": 1.18, "stable_charges": [0, -3], "further_charges_may_be_stable": true, "transition_levels": [{"charges": "0/-3", "above_valence_band_eV": 0.54, "below_conduction_band_eV": 0.64}], "formation_energy_with_fermi_level_at_valence_band_top_eV": {"+1": 1.91, "0": 1.66, "-2": 2.75, "-3": 3.28, "-4": 4.47}, "formation_energy_with_fermi_level_in_mid_gap_eV": 1.52, "growth_for_these_energies": {"favours_the_defect": "most", "chemical_potentials_from_elements_at_0_K_eV": {"Si": 0.0}, "in_equilibrium_with": ["the phases into which the crystal would decompose, in its place", "elemental Si"]}, "unpaired_electrons": {"0": 0, "-3": 1}, "capture_of_a_carrier": {"charge_before": -2, "captures": "electron", "zero_phonon_line_eV": 0.64, "relaxation_energy_eV": 0.14, "mean_phonon_energy_meV": 20, "huang_rhys_factor": 7.0, "classical_barrier_to_nonradiative_capture_eV": 0.46, "emission_peak_if_radiative_eV": 0.5, "emission_width_at_300_K_eV": 0.2}}, "structure": {"cell": {"a": 6.038, "c": 11.898}, "sites": [["Zn", "4a", 0, 0, 0], ["Si", "4b", 0, 0, 0.5], ["Sb", "8d", 0.2541, 0.25, 0.125]], "relaxed_in": "r²SCAN+rVV10", "starting_structure": "a calculated one from the Alexandria database"}, "ground_state": {"method": "r²SCAN+rVV10", "program": "our DFT code", "energy_above_hull_meV_per_atom": 40, "magnetic_order": "none"}, "notes_on_the_results": {"notes": ["Aligned by the mean electrostatic potential, HSE06's valence-band top lies 0.19 eV below r²SCAN+rVV10's, and its conduction-band bottom 0.16 eV above r²SCAN+rVV10's, whose gap is 0.83 eV with the supercell's settings. These values leave out spin–orbit coupling, which narrows the ground state's gap by 0.19 eV. Unless it is said below, a deep level stays put while those edges move, so its depth changes by that edge's shift.", "The level (0/−3) takes more than one electron at once (negative U), and there the charge −1 lies 0.26 eV higher and −2 lies 0.01 eV higher. No positive state was found to be stable in the gap (though the crossing (+1/0) lies only 0.25 eV inside the valence band).", "At a charge of −3, with one unpaired electron and 45% of the atoms' spin on two Sb, its 4 nearest Sb (at first 2.59 Å away) move about 0.35 Å inwards. At a charge of 0, one Sb atom nearby moves 2.0 Å, into the empty site, and then has 3 Sb at 2.88 Å and 1 Si at 3.43 Å.", "These energies put the crystal 40 meV per atom above its competing phases of other formulas, so it is taken as level with them, which narrows the chemical potentials' range or fixes them.", "At a charge of −2 the defect can capture an electron from the conduction-band bottom, which frees 0.64 eV. The atoms then move, by 2.9 amu^½ Å in mass-weighted distance, and give 0.14 eV to phonons, so the emission peaks at 0.50 eV. Of that relaxation, 0.03 eV is the correction for the cell's size, mostly for the ions' polarisation beyond it. The motion and its forces are only those within the cell. By the forces that set off that motion, the phonons' mean energy is 20 meV, and so the Huang–Rhys factor is 7.0. That makes the band 0.12 eV wide at half its height in the cold, and 0.20 eV at 300 K. The two states' parabolas cross 0.46 eV up, which is the classical barrier to capture without light. Any error in HSE06's gap passes into these energies. This capture is at the level (−2/−3), 0.53 eV above the valence-band top and 0.64 eV below the conduction-band bottom. That isn't among the levels above, since the state at a charge of −2 misses being stable by 0.01 eV where it comes nearest. In that state, with two unpaired electrons and 44% of the atoms' spin on three Sb, its 4 nearest Sb (at first 2.59 Å away) move about 0.35 Å inwards. Stiff modes rule the phonons' mean energy, so the Huang–Rhys factor is a lower bound. In our tests in GaN, this method's emission peaks were 0.15 to 0.9 eV too low.", "With the Fermi level at the conduction-band bottom, Zn on Si's site and a distant vacancy of Zn together cost 1.6 eV less, so there this vacancy may turn into such a pair. The closed shell at a charge of −4 didn't come out stable, but may be, since in r²SCAN the size correction and the valence-band top's move to HSE06's come to over two thirds of its level's height.", "These numbers aren't settled, and are only for information. With the Fermi level at the valence-band top, the formation energy came out at 2.46 eV at a charge of −1.", "With the Fermi level at the valence-band top, the formation energy is 3.14 eV at a charge of +2. By these runs that charge is never stable, and in a larger cell the defect may not keep it.", "With the Fermi level less than 0.08 eV below the conduction-band bottom its energy is below zero, so it would form until it had pushed the Fermi level back.", "At a charge of +1, where it isn't stable, the last carriers may be the band's own, which only so small a cell holds near the defect. The size correction reaches 2.4 eV, so the energy at a charge of −3 and −4 is less sure. Each charge's spin was chosen at a k-point that splits degenerate levels, and in PBEsol unless another came close there, so a higher one may be the true one. At a charge of 0 it has in effect become Sb on Si's site beside a vacancy of Sb. No barrier to that change was calculated, so a plain vacancy may persist, with other levels. Only the nearest neighbours are listed, so longer bonds may be left out."], "on_the_method": {"known_error": "This sort of defect wasn't checked systematically, but donors' levels deeper than 0.1 eV were 0.4 eV from measured ones on average, and anion vacancies' 0.6 eV; formation energies were 0.5 eV off for Schottky and Frenkel pairs, nearly all in halides, and a like calculation of neutral oxygen vacancies was 0.8 eV off."}}, "run_times": {"this_property": ["Our DFT code, r²SCAN single point, 2 runs (8 atoms): 7 s (75 k-points) and 12 s (200 k-points) on 4 vCPUs (AMD EPYC).", "Our DFT code, r²SCAN single point with band energies, 2 runs (8 atoms, 5×5×5 k-mesh): 12 s (bands at 24 k-points) and 17 s (bands at 70 k-points) on 4 vCPUs (AMD EPYC).", "Our DFT code, HSE06 single point with band energies (8 atoms, 75 k-points, bands at 5 k-points): 73 s on 16 vCPUs (Intel Xeon).", "Our DFT code, r²SCAN single point with band energies (8 atoms, 5×5×5 k-mesh, bands at 4 k-points): 13 s on 4 vCPUs (Intel Xeon).", "Our DFT code, r²SCAN DFPT Γ-point phonons, permittivity and Born charges with their ground state (8 atoms, 5×5×5 k-mesh, 9×9×9 k-mesh for the density and further k-points of its own for the field's response): 2.8 min on 16 vCPUs (Intel Xeon).", "pydefect, finite-size charge corrections, 40 runs: 1 to 3 s each on 4 vCPUs, summing to 95 s.", "Its runs, timed or not, include those on the perfect crystal, and any on an element, but not those behind its hull of competing phases."]}}